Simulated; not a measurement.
{"material": "amorphous Ta₅₇Si₃₀Al₁₃ oxide", "family": "optical oxide films and glasses", "design": {"base": "Ta", "second": "Si", "second_percent": 30, "third": "Al", "third_percent": 13, "fourth": null, "fourth_percent": 0}, "nominal_atomic_percent": {"Al": 4.04, "O": 68.94, "Si": 9.32, "Ta": 17.7}, "method": "The learned potential PET-MAD-S 1.6 cooled 6 melts of about 102 atoms (starting temperature 3800 to 4500 K) at 83 to 99 K/ps, with its pressure corrected to DFT's, to 45% of their starting temperature, and then to 300 K in a few ps. r²SCAN+rVV10 then relaxed each glass's atoms and volume at 0 K. Springs kept the hot anions from pairing. So fast a quench leaves more disorder than a real glass has, and the composition may really crystallise or unmix. VASP then calculated the cells in r²SCAN+rVV10 at one k-point, without spin. A cell counts as relaxed if no force is over 0.15 eV/Å. A learned potential proposes how the ions follow a strain or a field, and directions in which it slides are pinned. That can leave one cell's modulus a fifth too high. The moduli are Voigt's averages, an upper bound. Neighbours are counted within 1.32 times the cation's usual distance to its three nearest anions, and their means are over the cations. The mean bond length averages each kind of bond's median. The formation energy is from the elements' crystals and molecules, whose runs had their own cutoff and k-meshes, with no correction. The electrons' responses are plain r²SCAN's. The spectrum is of independent electrons on a finer mesh, with the empty bands raised by HSE06's shift. Tauc's line is fitted where α is 30,000 to 200,000 per cm, and no gap is given where it ends well below the cells' lowest transitions. The index is at 633 nm, from ε∞ in a finite field, with that spectrum's dispersion.", "check_against_measurements": {"summary": "Against measurements on dense films and bulk glasses of oxides and oxynitrides, this method's mean error, and its root-mean-square error in a change, were: density 1% low and 5% (45 cases); Young's modulus 18% low and 21% (29 cases); index 1% high and 3% (34 cases); dielectric constant κ 3% low and 37% (76 cases); Tauc gap 13% low and 23% (31 cases, and 1 with no value). Over amorphous materials of all sorts, they were 1% high and 2% for 50 bond lengths, and 1% high and 13% for 53 coordination numbers. No formation energy or thermal conductivity was compared.", "properties": {"density": {"bar": "met", "least_change_taken_as_resolved": "12%"}, "Young's modulus": {"bar": "missed, with an error in a change of 21% (23% among films), against a bar of 11% and 64% for predicting no change", "least_change_taken_as_resolved": "26%"}, "refractive index": {"bar": "missed, with an error in a change of 4.1% among films, against a bar of 3.5% and 19% for predicting no change", "least_change_taken_as_resolved": "7%"}, "dielectric constant κ": {"bar": "missed, with an error in a change of 37% (45% among films), against a bar of 15% and 90% for predicting no change", "least_change_taken_as_resolved": "57%"}, "Tauc gap": {"bar": "missed, with an error in a change of 23%, against a bar of 9% and 39% for predicting no change", "least_change_taken_as_resolved": "26%"}, "mean bond length": {"bar": "missed, with an error in a change of 2.7% among films, against a bar of 2% and 22% for predicting no change", "least_change_taken_as_resolved": "4%"}, "mean coordination number": {"bar": "missed, with an error in a change of 13% (15% among films), against a bar of 10% and 69% for predicting no change", "least_change_taken_as_resolved": "17%"}}}, "density_g_per_cm3": {"mean": 5.237, "standard_error": 0.067, "cells": 6}, "youngs_modulus_gpa": {"mean": 71.456, "standard_error": 4.444, "cells": 6}, "refractive_index": {"mean": 1.819, "standard_error": 0.009, "cells": 4}, "static_dielectric_constant": {"mean": 9.594, "standard_error": 0.17, "cells": 4}, "tauc_gap_ev": {"mean": 4.971, "standard_error": 0.069, "cells": 4}, "mean_coordination": {"mean": 4.757, "standard_error": 0.04, "cells": 6}, "mean_bond_length_angstrom": {"mean": 1.831, "standard_error": 0.003, "cells": 6}, "formation_energy_ev_per_atom": {"mean": -3.006, "standard_error": 0.003, "cells": 6}, "reuss_lower_bound_on_youngs_modulus_gpa": 59.889, "neighbours": {"Al": {"O": {"number": 4.125, "median_distance_angstrom": 1.758}}, "O": {"Al": {"number": 0.236, "median_distance_angstrom": 1.758}, "Si": {"number": 0.543, "median_distance_angstrom": 1.623}, "Ta": {"number": 1.362, "median_distance_angstrom": 1.927}}, "Si": {"O": {"number": 4.0, "median_distance_angstrom": 1.623}}, "Ta": {"O": {"number": 5.296, "median_distance_angstrom": 1.927}}}, "spectrum": {"note": "Near and below the gap it includes the defect states that so fast a quench leaves.", "photon_energy_ev": [4.0, 4.5, 5.0, 5.5, 6.0, 6.5, 7.0, 7.5, 8.0], "epsilon_2": [0.0, 0.001, 0.041, 0.44, 1.638, 2.862, 3.425, 3.389, 3.141]}, "notes_on_the_results": {"remarks": ["HSE06's highest filled and lowest empty levels at Γ, which may be a defect's, lie 4.81, 4.92, 5.02, 4.65 eV apart in the cells. It puts the six levels on each side of the gap 1.10 eV further apart, on average, than r²SCAN does.", "Tauc's line is fitted to the cells' mean r²SCAN spectrum of independent electrons, raised by that much, where α is 30,000 to 200,000 cm⁻¹. α first reaches 10,000 cm⁻¹ at 5.10 eV and 100,000 cm⁻¹ at 5.70 eV.", "The cells' own indices are 1.813, 1.803, 1.815, 1.846, and those cells' mean density is 5.291 g/cm³."]}, "run_times": ["melt and quench on the learned potential PET-MAD-S 1.6 (with VASP's single points, to correct its pressure), 6 runs (100 to 103 atoms): 5,727 to 9,201 s each on 4 vCPUs (AMD EPYC).", "r²SCAN+rVV10 relaxation in VASP, 6 runs (100 to 103 atoms): 589 to 1,818 s each on 16 vCPUs (AMD EPYC, Intel Xeon).", "r²SCAN response to a field in VASP, 4 runs (100 to 103 atoms): 1,366 to 3,532 s each on 16 vCPUs (AMD EPYC, Intel Xeon).", "r²SCAN response to a field in VASP (again, by damped steps, as the Born charges had missed their sum rule), 3 runs (100 to 103 atoms): 2,712 to 4,162 s each on 16 vCPUs (AMD EPYC, Intel Xeon).", "r²SCAN+rVV10 force constants in VASP, 4 runs (100 to 103 atoms): 509 to 880 s each on 16 vCPUs (AMD EPYC, Intel Xeon).", "r²SCAN+rVV10 elastic constants in VASP, 6 runs (100 to 103 atoms): 1,128 to 1,277 s each on 16 vCPUs (AMD EPYC, Intel Xeon).", "HSE06 levels in VASP, 4 runs (100 to 103 atoms): 220 to 244 s each on 16 vCPUs (AMD EPYC, Intel Xeon).", "r²SCAN optical spectrum in VASP, 4 runs (100 to 103 atoms): 525 to 806 s each on 16 vCPUs (AMD EPYC)."]}